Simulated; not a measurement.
{"formula": "Cu2GaAlSe4", "space_group": "I-4", "property": "Seebeck coefficient against doping and temperature", "of": {"carriers": "electrons"}, "method": {"name": "Boltzmann equation at a constant relaxation time, on r²SCAN's bands with spin–orbit coupling", "program": "The DFT code and BoltzTraP2 26.3.1", "known_error": "In our tests on 18 doped crystals with gaps under 1 eV in r²SCAN, it missed 76 measured coefficients by 24 μV/K in the median, and nine in ten by under 100."}, "notes": ["BoltzTraP2 interpolated the bands from 216 k-points that symmetry leaves distinct, and misses further points near the edges by about 2 meV.", "Each mass is that of one parabolic band with as many electrons and the same conductivity or Seebeck coefficient.", "The values without an axis are for grains of all orientations side by side.", "While one sign of carrier conducts, the coefficient depends on how the relaxation time changes with energy, and not on its length. The second set of values has scattering in proportion to the density of states, which in doped crystals missed measurements by more, nearly always falling short, and sometimes had the wrong sign.", "Doping only moves the Fermi level in the static crystal's bands, which is crude at 10²¹ per cm³. Phonon drag and polarons are left out, and whether the crystal can be so doped or so heated isn't calculated.", "The remaining notes are on the crystal's structure and ground state.", "r²SCAN puts Cu's and Ag's filled d levels too high, so such a compound's gap is typically 0.6 to 1.1 eV too narrow, and can close."], "caution": "Some of these results are doubtful; see the notes after them.", "values": {"net_doping_per_cm3": [1e+18, 1e+19, 1e+20, 1e+21], "seebeck_coefficient_microvolt_per_K": {"300 K": [-233, -83, -27, null], "600 K": [-326, -149, -62, null], "900 K": [-387, -206, -100, null]}, "seebeck_coefficient_with_scattering_by_density_of_states_microvolt_per_K": {"300 K": [-181, -45, 9, null], "600 K": [-265, -93, 12, null], "900 K": [-317, -134, 1, null]}, "seebeck_coefficient_by_axis_microvolt_per_K": {"a": {"300 K": [-234, -83, -27, null], "600 K": [-326, -150, -64, null], "900 K": [-388, -207, -104, null]}, "c": {"300 K": [-233, -82, -25, null], "600 K": [-324, -148, -58, null], "900 K": [-384, -202, -92, null]}}, "conductivity_over_relaxation_time_1e18_per_ohm_m_s": {"300 K": [0.2, 1.8, 11, null], "600 K": [0.18, 1.7, 11, null], "900 K": [0.16, 1.5, 10, null]}, "conductivity_over_relaxation_time_by_axis_1e18_per_ohm_m_s": {"a": {"300 K": [0.2, 1.8, 11, null], "600 K": [0.18, 1.7, 11, null], "900 K": [0.16, 1.5, 10, null]}, "c": {"300 K": [0.21, 1.8, 11, null], "600 K": [0.18, 1.7, 11, null], "900 K": [0.16, 1.5, 9.7, null]}}, "undoped_seebeck_coefficient_microvolt_per_K": {"600 K": -605, "900 K": -406}, "undoped_seebeck_coefficient_with_scattering_by_density_of_states_microvolt_per_K": {"600 K": -802, "900 K": -519}, "undoped_seebeck_coefficient_by_axis_microvolt_per_K": {"a": {"600 K": -620, "900 K": -414}, "c": {"600 K": -577, "900 K": -390}}, "undoped_conductivity_over_relaxation_time_1e18_per_ohm_m_s": {"600 K": 0.00035, "900 K": 0.017}, "undoped_conductivity_over_relaxation_time_by_axis_1e18_per_ohm_m_s": {"a": {"600 K": 0.00035, "900 K": 0.016}, "c": {"600 K": 0.00036, "900 K": 0.017}}, "undoped_carriers_of_each_sign_per_cm3": {"600 K": 1700000000000000.0, "900 K": 8.9e+16}, "fermi_level_above_the_conduction_band_bottom_eV": {"300 K": [0.0, 0.12, 0.43, null], "600 K": [-0.06, 0.09, 0.41, null], "900 K": [-0.15, 0.05, 0.37, null]}, "conductivity_mass_in_electron_masses": {"300 K": [0.14, 0.16, 0.25, null], "600 K": [0.15, 0.17, 0.26, null], "900 K": [0.18, 0.19, 0.28, null]}, "seebeck_mass_in_electron_masses": {"300 K": [0.13, 0.13, 0.19, null], "600 K": [0.13, 0.14, 0.23, null], "900 K": [0.15, 0.16, 0.26, null]}, "highest_power_factor_over_relaxation_time_1e10_W_per_m_K2_s": {"300 K": 1.4, "600 K": 6.7, "900 K": 15}, "doping_at_that_power_factor_per_cm3": {"300 K": 1e+20, "600 K": 2e+20, "900 K": 2e+20}, "seebeck_coefficient_at_that_power_factor_microvolt_per_K": {"300 K": -31, "600 K": -65, "900 K": -94}, "with_a_coefficient_of_at_least_100_microvolt_per_K": {"highest_power_factor_over_relaxation_time_1e10_W_per_m_K2_s": {"300 K": 1.4, "600 K": 3.8, "900 K": 10}, "doping_at_that_power_factor_per_cm3": {"300 K": 4e+18, "600 K": 1e+19, "900 K": 1e+20}, "seebeck_coefficient_at_that_power_factor_microvolt_per_K": {"300 K": -133, "600 K": -135, "900 K": -100}}, "gap_of_these_bands_eV": 0.96}, "structure": {"cell": {"a": 5.603, "c": 11.068}, "sites": [["Cu", "2a", 0, 0, 0], ["Cu", "2c", 0, 0.5, 0.25], ["Ga", "2b", 0, 0, 0.5], ["Al", "2d", 0, 0.5, 0.75], ["Se", "8g", 0.2483, 0.2494, 0.8741]], "relaxed_in": "r²SCAN", "starting_structure": "a calculated one from the Materials Project"}, "ground_state": {"method": "r²SCAN", "program": "dft", "energy_above_hull_meV_per_atom": 1, "magnetic_order": "none"}, "notes_on_the_results": {"notes": ["The bands have a gap of 0.96 eV, against a gap of 0.98 eV without spin–orbit coupling.", "Within 0.3 eV of their bottom, the conduction bands have minima at Γ (one valley).", "The undoped values hang on the gap, and the coefficient above all on the assumption that electrons and holes have the same relaxation time. At 600 and 900 K they hold only for a perfect crystal, since a real one's defects can outnumber so few carriers. At 600 K the coefficient can be tens of μV/K off, since the sums count no state over 18 kT from the Fermi level. At 300 K the gap is too wide for the sums to give them.", "A null Seebeck coefficient at one doping is where the Fermi level would lie over 0.5 eV beyond the gap, which wasn't calculated.", "The highest power factor is sought among the dopings of 10¹⁷ to 10²¹ per cm³ that give the coefficient the carriers' own sign, and leave the Fermi level within 0.5 eV of the gap. At 300, 600 and 900 K it is still rising at one of those limits. At 300, 600 and 900 K its coefficient is under 100 μV/K in size, so the carriers' own conduction of heat would leave a poor thermoelectric."]}, "run_times": {"this_property": ["r²SCAN+SOC single point with band energies, 4 runs (8 atoms, 5×5×5 k-mesh): from 13 s (bands at 15 k-points) to 30 s (bands at 88 k-points) on 16 vCPUs (AMD EPYC), summing to 92 s.", "BoltzTraP2, band interpolation and Boltzmann transport (8 atoms, 14 bands, 216 irreducible k-points): 11 s on 4 vCPUs (AMD EPYC).", "BoltzTraP2, band interpolation and search for valleys (8 atoms, 14 bands, 216 irreducible k-points): 9 s on 4 vCPUs (AMD EPYC).", "Together these used 26 vCPU-minutes."]}}